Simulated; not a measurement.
{"formula": "Ba2PtSe", "space_group": "R-3m", "property": "electric field gradients and quadrupole couplings", "method": {"name": "r²SCAN+rVV10", "program": "dft", "known_error": "In our tests on 74 crystals, 83 quadrupole couplings of various elements lay typically 10% from the measured ones, and within 25% four times in five, though small ones can be far off."}, "notes": ["The gradients are for atoms at rest. Vzz is the tensor's principal value of largest size. A coupling is the size of eQVzz/h, for the isotope's tabulated quadrupole moment Q (Stone, IAEA, INDC(NDS)-0833, 2021).", "Spin–orbit coupling is left out, which can move the gradients at and beside Pt. In our tests it moved some heavy elements' by next to nothing, and Bi's in Bi₂Se₃ by over half.", "The remaining notes are on the crystal's structure and ground state.", "The gap in r²SCAN+rVV10 is typically 20 to 30% too narrow, by our tests.", "With spin–orbit coupling a gap in r²SCAN+rVV10 is usually too narrow, so it needn't be nearer the real one than the gap without."], "values": {"sites": {"Ba": {"Vzz_1e21_V_per_m2": 0.68, "asymmetry": 0.0, "Vzz_axis": "along c", "isotope": "137Ba", "quadrupole_coupling_size_MHz": 3.86, "highest_NQR_line_MHz": 1.93}, "Pt": {"Vzz_1e21_V_per_m2": null}, "Se": {"Vzz_1e21_V_per_m2": 1.59, "asymmetry": 0.0}}}, "structure": {"cell": {"a": 4.576, "c": 22.528}, "sites": [["Ba", "6c", 0, 0, 0.2526], ["Pt", "3a", 0, 0, 0], ["Se", "3b", 0, 0, 0.5]], "relaxed_in": "r²SCAN+rVV10", "starting_structure": "a calculated one from the Alexandria database"}, "ground_state": {"method": "r²SCAN+rVV10", "program": "dft", "energy_above_hull_meV_per_atom": 98, "magnetic_order": "none"}, "notes_on_the_results": {"notes": ["In 10²¹ V/m², Vzz comes out as −0.64 (asymmetry 0.00) at Pt. That isn't given as a value, since it's what is left of large parts that cancel, on which our codes have disagreed."]}, "run_times": {"this_property": ["r²SCAN+rVV10 single point with electric field gradients (4 atoms, 256 k-points): 10 s on 4 vCPUs (AMD EPYC)."]}}